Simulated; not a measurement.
{"formula": "KFeNbSe3", "space_group": "P2_1/m", "property": "refractive index and optical absorption", "method": {"name": "r²SCAN by independent particles, moved to HSE06's gap, without excitons, local fields, phonons or spin–orbit coupling", "program": "dft", "known_error": "We have no test on magnets, and in our tests on 54 other crystals with direct gaps over 1.2 eV, it missed the refractive index measured below the gap by 3% on average."}, "notes": ["In a magnet one shift for all transitions is crude, and those within an ion's own shell, which colour many such crystals, are missing.", "HSE06 can open a false gap in a magnetic chalcogenide, pnictide or intermetallic compound of V, Cr, Fe, Co or Ni that is really a metal, or make a real gap far too wide: in one of our tests three times the measured one.", "The onsets share the error of HSE06's gap. In our tests on 44 magnetic insulators of 3d metals, HSE06 missed the measured gap, mostly an edge of absorption, by 0.7 eV on average, and was usually too wide.", "The remaining notes are on the crystal's structure and ground state.", "r²SCAN's large moments can open a gap in a chalcogenide or pnictide of Fe, Co or Ni that is really a metal, as FeSe is, though a real gap may also be over twice as wide.", "r²SCAN can choose the wrong magnetic order, or give one to a crystal that really has none.", "r²SCAN puts the magnetic metals Cr, Fe and Co too low in energy beside many of their compounds, so this crystal's energy above the hull may be too high."], "caution": "Some of these results are doubtful; see the notes after them.", "structure": {"cell": {"a": 8.623, "b": 3.703, "c": 9.774, "beta": 115.35}, "sites": [["K", "2e", 0.2495, 0.25, 0.2605], ["Fe", "2e", 0.0839, 0.25, 0.6037], ["Nb", "2e", 0.7047, 0.25, 0.1786], ["Se", "2e", 0.1007, 0.25, 0.8562], ["Se", "2e", 0.5375, 0.25, 0.8689], ["Se", "2e", 0.7636, 0.25, 0.4613]], "relaxed_in": "r²SCAN", "starting_structure": "a calculated one from the Alexandria database"}, "values": {"refractive_index_at_long_wavelengths": 3.53, "electronic_permittivity": 12.4, "refractive_index_at_589_nm": 2.84, "refractive_index_at_589_nm_by_polarisation": {"along b": 2.64, "at 12° from a": 2.89, "at 13° from c": 3.0}, "birefringence_at_long_wavelengths": 1.388, "birefringence_at_589_nm": 0.361, "abbe_number": null, "onset_of_direct_absorption_at_1_per_μm_eV": 0.74, "onset_above_band_gap_eV": 0.06, "onset_of_direct_absorption_at_10_per_μm_eV": 0.77, "direct_absorption_at_589_nm_per_μm": 18, "efficiency_of_an_ideal_solar_cell_0.5_μm_thick_by_direct_absorption_percent": 21.8}, "ground_state": {"method": "r²SCAN", "program": "dft", "energy_above_hull_meV_per_atom": 28, "magnetic_order": "antiferromagnetic", "kind_of_order_is_decided_in_this_method": false}, "notes_on_the_results": {"notes": ["Every transition is moved up by 0.26 eV, which makes the least direct gap 0.74 eV, as in HSE06. The band gap in HSE06 is 0.68 eV, and without phonons nothing is absorbed between the two.", "The transition across r²SCAN's least direct gap is weak: its Kane energy 2|p|²/m is 0.20 eV, as a mean over polarisations. No transition at that point up to 3.0 eV higher has a mean Kane energy of 1 eV. But absorption is strong just above that gap, so the transition across the least direct gap doesn't describe the edge.", "Some polarisation reaches 1 per μm at 0.74 eV, and at 0.98 eV all of them do, a spread of 0.24 eV. The first polarisation lies at 55° from c and the last at 28° from a, 88° apart.", "Up to 8 eV, the mean ε₂, smoothed by 0.1 eV, has peaks of 6.8 at 0.8 eV, 8.3 at 1.5 eV, 7.7 at 3.1 eV and 8.0 at 5.7 eV.", "Light of 589 nm lies above the direct gap, so the index there is the real part of a complex one, which we haven't tested and which can change fast with the wavelength. The mean index rises by 0.0581 from 656 to 486 nm, for an Abbe number of 31.9, which doesn't count, since the crystal absorbs at or near those wavelengths.", "Sunlight (AM1.5G) offers 61.1 mA/cm² above the band gap of 0.68 eV, of which a film 500 nm thick on a mirror, with no reflection at its front, absorbs 58.2 by direct transitions. With only the radiative loss of a perfect absorber with that gap, a film's efficiency would be 21.8%.", "The remaining notes are on the crystal's structure and ground state.", "The magnetic order is undecided, since the lowest states are too close to rank with confidence.", "The gap depends on the order: in r²SCAN and on the same k-points, another state, with a net moment of 2.0 μB per formula unit, has a gap that is 0.16 eV narrower."]}, "run_times": {"this_property": ["HSE06 single point with band energies, 3 runs (24 atoms, 18 k-points, spin-polarised): from 2.5 min (bands at 7 k-points) to 3.5 min (bands at 6 k-points) on 32 vCPUs (Intel Xeon), summing to 8.8 min.", "PBEsol+U single point, 5 runs (24 atoms, 6 k-points, spin-polarised): 15 to 34 s each on 4 vCPUs (Intel Xeon), summing to 1.8 min.", "PBEsol+U search for the lowest filling of the orbitals (24 atoms, 6 k-points, spin-polarised, light settings): 3.6 min on 4 vCPUs (Intel Xeon).", "r²SCAN single point with independent-particle optics (24 atoms, 72 k-points, 316 bands, k·p interpolation between the k-points, spin-polarised): 3.5 min on 16 vCPUs (Intel Xeon).", "r²SCAN single point with independent-particle optics (24 atoms, 72 k-points, 1 k-point for the optics, 70 empty bands, spin-polarised): 2.8 min on 16 vCPUs (Intel Xeon).", "Together these used 6.7 vCPU-hours."]}}